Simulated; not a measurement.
{"material": "amorphous As₄₃S₅₇", "nominal_atomic_percent": {"As": 43.0, "S": 57.0}, "how_its_cells_were_made": "A learned potential (a NEP) cooled 6 melts of about 100 atoms (starting temperature 1200 K) at 0.7 K/ps, under 0.3 GPa, and another, PET-MAD, annealed them. VASP, in r²SCAN+rVV10 without spin, then relaxed each glass's atoms and volume at 0 K. The melts were cooled under a load, which was chosen to bring six trial glasses near their measured densities. So fast a quench leaves more disorder than a real glass has, and the composition may really crystallise or unmix.", "cell": "Number 4 of 6. One cell's values scatter about the glass's.", "atoms_in_the_cell": {"As": 44, "S": 58}, "structure": {"method": "A learned potential's quench, last relaxed in r²SCAN+rVV10 by our DFT code.", "cubic_cell_side_angstrom": 14.039, "positions_angstrom": {"As": [[8.51, 0.63, 0.54], [3.45, 3.45, 3.91], [6.87, 13.75, 8.82], [9.94, 7.4, 5.85], [12.27, 0.01, 9.93], [7.93, 11.4, 13.49], [7.87, 0.58, 3.95], [2.13, 10.45, 5.56], [0.27, 12.25, 13.97], [4.45, 6.52, 1.94], [2.49, 10.76, 2.04], [13.2, 13.33, 2.98], [2.26, 0.55, 4.17], [9.47, 6.8, 0.2], [5.96, 0.63, 0.93], [4.08, 4.19, 10.8], [0.38, 12.43, 8.18], [8.66, 7.3, 11.86], [10.85, 0.12, 5.71], [11.16, 10.98, 4.56], [5.75, 10.74, 8.91], [9.52, 1.77, 9.94], [7.68, 8.55, 5.68], [5.55, 3.49, 13.63], [3.79, 8.63, 13.67], [9.47, 3.73, 1.03], [2.12, 2.56, 13.09], [12.45, 0.95, 12.94], [1.57, 8.32, 9.73], [10.12, 4.73, 10.13], [6.15, 4.75, 8.27], [7.11, 2.33, 6.26], [11.22, 10.47, 0.63], [13.96, 3.73, 13.47], [0.29, 4.69, 2.48], [3.79, 12.28, 8.03], [5.0, 8.31, 3.6], [8.23, 9.6, 2.32], [3.47, 7.49, 5.43], [10.52, 6.91, 9.03], [13.47, 9.52, 12.12], [13.81, 7.28, 7.35], [12.31, 5.86, 4.49], [5.61, 7.41, 10.31]], "S": [[5.2, 1.34, 12.96], [5.68, 6.99, 8.04], [6.86, 7.1, 4.18], [6.13, 4.36, 6.04], [12.64, 8.79, 0.08], [2.54, 7.5, 1.17], [3.76, 9.38, 6.73], [7.96, 10.39, 4.41], [0.04, 0.39, 4.74], [8.68, 13.46, 5.74], [12.95, 2.71, 11.65], [6.64, 12.14, 10.42], [9.66, 10.01, 13.02], [4.65, 0.24, 8.62], [1.35, 10.61, 12.85], [0.42, 13.95, 12.49], [13.82, 9.2, 8.54], [2.02, 5.26, 3.91], [2.38, 2.07, 2.45], [12.95, 2.19, 0.77], [4.08, 3.89, 8.58], [7.28, 1.45, 10.17], [4.4, 10.49, 0.86], [0.44, 7.58, 11.65], [7.91, 5.36, 1.03], [10.86, 5.07, 13.86], [8.86, 13.34, 12.78], [8.62, 2.64, 4.57], [1.59, 8.48, 4.58], [2.0, 12.89, 1.28], [12.81, 11.89, 9.71], [8.33, 11.77, 1.67], [1.62, 6.48, 8.42], [5.65, 7.4, 0.17], [8.72, 2.47, 13.32], [10.51, 9.16, 2.36], [12.74, 3.74, 3.81], [13.29, 6.69, 2.62], [6.13, 2.75, 1.72], [13.24, 11.07, 3.55], [10.21, 13.97, 8.83], [11.53, 9.01, 5.76], [9.55, 3.4, 8.36], [2.0, 3.42, 10.93], [11.05, 13.84, 3.4], [10.11, 6.14, 3.96], [3.52, 11.39, 3.94], [11.67, 12.2, 6.45], [8.11, 5.21, 11.1], [4.64, 9.49, 10.4], [12.5, 5.93, 8.68], [3.63, 6.47, 10.98], [3.35, 4.21, 14.01], [13.82, 0.63, 8.43], [10.84, 7.46, 11.25], [2.68, 2.21, 5.67], [5.83, 0.99, 4.87], [2.18, 12.15, 9.61]]}}, "density": {"method": "The volume that VASP's r²SCAN+rVV10 gave after the learned potential's quench.", "known_error": "It was about 4% under the measured density in 32 chalcogenide glasses and films.", "g_per_cm3": 3.09}, "thermal_conductivity": {"method": "Calculated by the harmonic theory of Allen and Feldman, in r²SCAN+rVV10 without spin, by our plane-wave PAW DFT code. That relaxed the cell's atoms again at its volume, to 0.003 eV/Å, and found its force constants by perturbation theory, at 300 eV and Γ. They were interpolated to 4×4×4 wavevectors, with the long-ranged forces of the Born charges. A mode's diffusivity sums its couplings to the others by the heat flux, and we gave that sum's delta function a Gaussian's standard deviation of 0.54 meV, which is four spacings of the lower half of the modes. The modes have Bose–Einstein statistics, and the structure is frozen at every temperature. Anharmonicity, the long free paths of sound waves, any electrons' heat and a film's interfaces are left out.", "known_error": "It usually reads low, and it failed its check on changes. For about 35 chalcogenide glasses and films at room temperature, it gave a median of about 0.75 of the measured value, and 0.6 to 1.15 for eight in ten. Most bulk selenides read about 0.7, as did Ge₂Sb₂Te₅, the best-measured film, while one laboratory's films and two Te-rich glasses mostly read high. It followed the changes among bulk Ge–Ga–Se glasses, but among like tellurides it did worse than assuming none. Other temperatures are unchecked, and many such glasses soften or crystallise below 600 K.", "at_300_k_w_per_m_k": 0.187, "along_x_y_and_z_at_300_k_w_per_m_k": [0.193, 0.216, 0.153], "by_temperature_w_per_m_k": {"100 K": 0.151, "150 K": 0.169, "200 K": 0.178, "250 K": 0.184, "300 K": 0.187, "400 K": 0.191, "500 K": 0.193, "600 K": 0.194}}, "dielectric_response": {"method": "Perturbation theory in r²SCAN+rVV10 by our DFT code, on one shifted k-point, with the ions' part from the harmonic modes at Γ. One soft mode can dominate that part in a cell.", "known_error": "These weren't checked against measurements, and defect levels in a quenched cell's gap can inflate them. In 99 chalcogenide cells the electronic constant was a median 6% above that of a method in VASP, and the static one 9%.", "electronic_dielectric_constant": 6.19, "static_dielectric_constant": 8.94, "mean_born_charges_e": {"As": 1.77, "S": -1.34}}, "run_times": ["r²SCAN+rVV10 relaxation, perturbation theory with a field and Allen–Feldman sums in our DFT code (102 atoms): 735 s on 16 vCPUs (AMD EPYC)."]}